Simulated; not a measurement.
{"fragment": "SiO", "formula": "SiO", "face": "RuAl(100)", "about": "Part of a survey of atoms and small clusters of C, B, Si and P, some with N or O, which a precursor or co-reactant might leave in the thermal atomic layer deposition of RuAl on itself. The slab was cut from the crystal at rev-vdW-DF2's lattice (a = 2.993 Å), and is 8.8 Å thick, with its lowest 57% of atoms held and Al outermost. In rev-vdW-DF2 it had the lowest surface energy of 8 endings of 5 low-index faces that aren't polar, each in its smallest cell, at chemical potentials midway between those of the film's equilibria with its two neighbouring solids. In rev-vdW-DF2's tests of this slab with Cl, CO and an adatom, a finer k-mesh than the energies' moved an energy of adsorption by up to 0.02 eV (0.9%), a wider cell (where the site was the same) by 0.02 eV (0.9%), and more held layers by 0.02 eV (1.2%), where the percentages are of those energies' mean size.", "method": "Plane-wave PAW DFT. rev-vdW-DF2 made the structures and vibrations, from starts that learned potentials proposed, and r²SCAN+rVV10, optB88-vdW and RPBE are single points on those structures. optB88-vdW is close kin to rev-vdW-DF2, so their agreement shows little, and RPBE has no dispersion, so it binds large fragments too weakly. A star marks what is adsorbed. Each fragment is alone in its cell on a clean face, where a film that grows is crowded and rough. Energies are electronic, with no zero-point energy unless they say so. The slab is Al48Ru36, with its lowest 48 atoms held, in a cell of 1.07 nm² by 25 Å, with a dipole correction. Its k-mesh is 2×2 shifted for structures and 3×3 for energies, which are extrapolated from a Gaussian smearing of 0.2 eV. Each energy had a search for lower electronic states. rev-vdW-DF2's also tested for a magnet, and the other methods have spin only where it found one. Free molecules and solids were relaxed in rev-vdW-DF2 too, in cells and meshes of their own, and each method has one cutoff for them and the slab. Atoms count as bonded within 1.22 times the sum of their covalent radii plus 0.1 Å, and hollows of different stacking aren't told apart. Wavenumbers are with the slab held still, so by the reduced mass the stretch of a bond to one of its atoms is too low, by up to about half where that atom is much the lighter.", "search": "The learned potential PET-MAD relaxed 40 starts, which were made by docking it at random sites. It then tried 16 changes to the lowest. Another learned potential relaxed 48 more starts. DFT relaxed 2 of the proposed structures.", "known_errors": ["Against 9 binding energies of H, O and small molecules on Ru, Rh and Ir, derived from measurements, the mean absolute error was 0.33 eV (29% of the mean size) in rev-vdW-DF2, 0.49 (43%) in r²SCAN+rVV10, 0.33 (29%) in optB88-vdW and 0.29 (25%) in RPBE. In rev-vdW-DF2, all of them were too strong. RPBE's error is mostly that of NH₃ and two alkanes, which it binds too weakly or not at all. In rev-vdW-DF2, 7 differences between them of over 0.2 eV (0.61 on average) were 25% off, and 100% had the right sign. So rev-vdW-DF2 missed our pass mark (0.2 eV and 25%, with differences under 50% off and 85% right in sign). Trends between faces are barely tested. No measured case had a halogen, a precursor or a large ligand, or was on Mo or a compound.", "No measured case had B, Si, P, a bare cluster or a C–C scission, and the error in an energy of formation grows with each atom.", "A random 75 early fragments were searched again, about three times as hard and from another seed. In rev-vdW-DF2 that found a state over 0.1 eV lower (3% of a mean formation energy) in 6 of them, by at most 0.8 eV. The larger ones among them had had about 50 to 65 starts on PET-MAD, where later ones have 112."], "adsorption_energy_eV": {"reaction": "SiO(g) → SiO*", "rev-vdW-DF2": -2.51, "r²SCAN+rVV10": -2.68, "optB88-vdW": -2.52, "RPBE": -2.09, "range": "0.59 eV, 24% of their mean size (0.17 eV without RPBE)", "signs": "agree"}, "formation_energy_eV": {"reaction": "H2O(g) + SiH4(g) → SiO* + 3 H2(g)", "rev-vdW-DF2": -1.21, "r²SCAN+rVV10": -0.92, "optB88-vdW": -1.29, "RPBE": -0.73, "range": "0.56 eV, 54% of their mean size (0.37 eV without RPBE)", "signs": "agree"}, "desorption": {"about": "Whole, by detailed balance with an ideal gas, assuming that every collision sticks with no barrier, on 15 sites a nm². It may react sooner. The adsorbate's atoms vibrate harmonically on a rigid slab, with imaginary modes and those under 50 cm⁻¹ raised to that, which understates the entropy of what is loosely bound.", "°C": [200, 300, 400], "rev-vdW-DF2_zero_point_change_on_adsorbing_eV": 0.04, "free_energy_of_adsorption_at_10_Pa_eV": {"rev-vdW-DF2": [-1.27, -1.02, -0.77], "r²SCAN+rVV10": [-1.43, -1.18, -0.93], "optB88-vdW": [-1.27, -1.02, -0.77], "RPBE": [-0.84, -0.59, -0.34]}, "log10_rate_constant_per_s": {"rev-vdW-DF2": [-9.4, -4.9, -1.7], "r²SCAN+rVV10": [-11.2, -6.3, -3.0], "optB88-vdW": [-9.5, -4.9, -1.8], "RPBE": [-4.9, -1.1, 1.5], "range": [6.3, 5.2, 4.5], "range_without_RPBE": [1.8, 1.4, 1.3]}}, "in_rev-vdW-DF2": {"bonded": "O to 2 Al; Si to 4 Al", "bonds_to_the_slab_Å": {"O1–Al(s)": [1.96, 1.96], "Si2–Al(s)": [2.46, 2.46, 2.85, 2.85]}, "own_bonds_Å": {"O1–Si2": 1.77}, "bader_charge_e": -1.94, "bader_charges_e": {"O1": -1.72, "Si2": -0.23}, "work_function_eV": {"clean": 3.36, "with_it": 3.97}, "largest_move_of_a_slab_atom_Å": 0.2, "wavenumbers_cm-1": "178 227 228 319 369 582", "poses_and_their_eV_above_it_on_the_structures_mesh": [["O to 2 Al; Si to 4 Al", 0.0], ["O to 1 Al; Si to 4 Al and 1 Ru", 0.12]], "structure_Å": "O1 0.00 0.00 1.54; Si2 0.98 1.47 1.69; Al(s) -1.24 0.58 0.13; Al(s) 1.01 -0.91 0.13; Al(s) 2.86 1.46 0.12; Al(s) 0.24 3.21 0.12"}, "run_times": ["a search for a fragment's poses with the learned potential PET-MAD (86 atoms): 131 s on 16 vCPUs (AMD EPYC).", "relaxations with a learned potential, and not DFT (86 atoms): 5 s on one shared H100.", "rev-vdW-DF2 relaxation of a slab, 3 runs (84 to 86 atoms): 28 to 81 s each on 16 vCPUs (AMD EPYC, Intel Xeon).", "rev-vdW-DF2 single point on a slab, with a search for lower electronic states, 3 runs (84 to 86 atoms): 19 to 197 s each on 16 vCPUs (AMD EPYC).", "r²SCAN+rVV10 single point on a slab, with a search for lower electronic states, 2 runs (84 to 86 atoms): 89 to 172 s each on 16 vCPUs (AMD EPYC, Intel Xeon).", "optB88-vdW single point on a slab, with a search for lower electronic states, 2 runs (84 to 86 atoms): 34 to 42 s each on 16 vCPUs (AMD EPYC).", "RPBE single point on a slab, with a search for lower electronic states, 2 runs (84 to 86 atoms): 21 to 46 s each on 16 vCPUs (AMD EPYC, Intel Xeon).", "rev-vdW-DF2 force constants of an adsorbate by finite differences in the DFT code (86 atoms): 249 s on 16 vCPUs (Intel Xeon)."]}